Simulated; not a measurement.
{"formula": "BiInO3", "space_group": "Pnma", "property": "relaxed structure and formation energy", "method": {"name": "r²SCAN", "program": "dft", "known_error": "On oxides and halides in our tests, it missed measured formation enthalpies by 0.07 eV per atom and volumes by 1% on average. Its competing phases and elements may have used any of our builds. Put on one zero, their energies agreed within 0.13 meV per atom in nine of ten, but about one magnetic run in fifty ended in another state."}, "notes": ["A learned potential took the relaxation's first steps, and DFT finished it. No distortion of lower symmetry was looked for, except any that an order of spins or orbitals brings, so the crystal may be unstable against one.", "The values with spin–orbit coupling rest on a further run, with no atom moved. All the others leave it out. In our tests on four compounds of Pb, formation energies lay 0.12 eV per atom below measured enthalpies on average without the coupling, and 0.03 below with it.", "The hull is built from a list of measured and predicted phases of these elements, in the same method. Most of those were relaxed by a learned potential and then loosely by DFT, which in a few left the potential's cell as it was.", "Without spin–orbit coupling, which lowers free atoms of Tl, Pb, Bi and Po, the cohesive energy is too high.", "A label such as O1 counts that element's sites, in the structure's order.", "The formation energy is relative to rhombohedral Bi, tetragonal In and O₂ molecules.", "A real form can lie above another if it is made at high pressure or temperature. DFT can also misrank two forms, as r²SCAN puts rutile above anatase, and hcp Co above bcc.", "With spin–orbit coupling a gap in r²SCAN is usually too narrow, so it needn't be nearer the real one than the gap without."], "structure": {"cell": {"a": 6.038, "b": 8.125, "c": 5.6}, "sites": [["Bi", "4c", 0.0409, 0.25, 0.4881], ["In", "4a", 0, 0, 0], ["O", "4c", 0.4548, 0.25, 0.6327], ["O", "8d", 0.1842, 0.5576, 0.6701]], "relaxed_in": "r²SCAN", "before_relaxation": {"source": "a calculated one from the Materials Project", "space_group": "Pnma", "cell": {"a": 6.096, "b": 8.204, "c": 5.678}, "sites": [["Bi", "4c", 0.0452, 0.25, 0.4879], ["In", "4a", 0, 0, 0], ["O", "4c", 0.4504, 0.25, 0.6332], ["O", "8d", 0.184, 0.5584, 0.6721]]}}, "values": {"formation_energy_eV_per_atom": -1.531, "energy_above_hull_meV_per_atom": 36, "cohesive_energy_eV_per_atom": 4.17, "band_gap_eV": 3.0, "gap_is_direct": false, "least_direct_gap_eV": 3.12, "density_g_per_cm3": 8.99, "volume_Å3_per_atom": 13.74, "magnetic_order": "none", "formation_energy_with_spin_orbit_eV_per_atom": -1.437, "band_gap_with_spin_orbit_eV": 2.72, "least_direct_gap_with_spin_orbit_eV": 2.83, "dimensions_of_bonding": 3, "is_polar": false, "nearest_neighbours_Å": {"In–O": 2.18, "Bi–O": 2.19}, "neighbours": {"Bi": "8 O (3 at 2.19 to 2.25 and 5 at 2.63 to 2.89 Å)", "In": "6 O (4 at 2.18 and 2 at 2.21 Å) [InO₆ octahedron, angles 87 to 93°]", "O1": "2 In at 2.18 Å and 2 Bi at 2.19 and 2.63 Å", "O2": "2 In at 2.18 and 2.21 Å and 3 Bi (1 at 2.25, 1 at 2.83 and 1 at 2.89 Å)"}, "shortest_distances_of_other_pairs_Å": {"Bi–In": 3.41}, "lowest_mixture_of_other_formulas": [{"formula": "Bi2O3", "space_group": "P2_1/c", "share_of_atoms": 0.5, "formation_energy_eV_per_atom": -1.284, "structure_is_from": "the Materials Project"}, {"formula": "In2O3", "space_group": "Ia-3", "share_of_atoms": 0.5, "formation_energy_eV_per_atom": -1.851, "structure_is_from": "the Materials Project"}], "energy_above_that_mixture_meV_per_atom": 36}, "measured": ["Measured: volume 13.99 Å³/atom (diffraction)."], "notes_on_the_results": {"notes": ["Through its 8 O, Bi shares faces with 2 In, edges with 4 Bi and 4 In, and corners with 6 Bi and 2 In. Through its 6 O, In shares faces with 2 Bi, edges with 4 Bi, and corners with 2 Bi and 6 In (In–O–In 137 to 139°).", "Another structure of this formula, one from the Materials Project in space group Pna2_1, lies 8 meV per atom below the crystal. That structure has a formation energy of −1.539 eV per atom and 14.1 Å³ per atom, and is listed with 20 atoms in its primitive cell. On its own mesh of k-points, that structure's gap is 3.5 eV in r²SCAN. The Materials Project or the COD lists a sample in that space group.", "The relaxed crystal is itself among the listed phases, one from the Materials Project, and the Materials Project or the COD lists a sample in its space group.", "No moments survive from a start with parallel spins.", "The band gap is indirect, from a point near k = (0, 0, 0.17) to a point near k = (0.27, 0, 0). The least direct gap lies at a point near k = (0.23, 0, 0). Here k is in the reciprocal axes of the conventional cell.", "Without spin–orbit coupling, a wide gap in r²SCAN of an oxide of Bi is typically within about 10% of the measured edge of absorption."]}, "run_times": {"relaxation_and_ground_state": ["r²SCAN single point, 3 runs (20 atoms): from 6 s (24 k-points) to 22 s (144 k-points) on 4 vCPUs (AMD EPYC), summing to 48 s.", "r²SCAN relaxation (20 atoms, 36 k-points, 6 steps): 9 s on 4 vCPUs (AMD EPYC).", "r²SCAN single point with band energies (20 atoms, 36 k-points, bands at 74 k-points): 13 s on 16 vCPUs (AMD EPYC).", "r²SCAN single point with band energies, 2 runs (20 atoms, 36 k-points): 8 s (bands at 7 k-points) and 11 s (bands at 21 k-points) on 4 vCPUs (AMD EPYC).", "r²SCAN+SOC single point with band energies, 2 runs (20 atoms, 24 k-points): 15 s (bands at 17 k-points) and 15 s (with a search for the band edges over many further k-points) on 16 vCPUs.", "Together these used 17 vCPU-minutes."]}}